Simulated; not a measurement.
{"formula": "Ca3Al3SbSi2O14", "space_group": "P321", "property": "orbital make-up of the electronic states", "method": {"name": "r²SCAN, with Löwdin's projections of the states", "program": "our DFT code", "known_error": "In our tests on 61 crystals, our DFT code and VASP agreed within 0.05 eV on a centre and 1 point on a share nine times in ten, but another choice of orbitals often changes a share by 10 to 60% of itself, and typically moves a centre by 0.1 eV, or by 0.3 for an early metal's d and 0.7 for a metal's p."}, "notes": ["Our DFT code projects the states on free atoms' orbitals, made orthogonal by Löwdin's method, and our own script averages over energy, so counts and shares are approximate.", "A shell's centre is the mean energy of the middle 80% of its filled states, over all its element's atoms, and its marks are the means around their 10% and 90% points. Its count includes its share of the bonds, so a formally empty shell has one too.", "What a shell has below the lowest energy that is counted, as in the 2s bands of N, O and F, is left out, so its count can be short.", "Energies are from the valence-band top, and states are counted down to −12 eV, or −17 for Sb 5s. A shell may have gaps between its marks, so its centre is a mean and needn't be a level. Weight in a distant band can pull a mark far out, and the centre too.", "The shares of the highest filled and the lowest empty state are means over any states that are degenerate with them. Those within 0.3 eV can differ, since a flatter band nearby can outweigh that state.", "The empty d shell of Ca is projected on for the shares, and not for the counts.", "The d shell of Ca is wide enough to take in part of the neighbours' states, so its weight in the filled states can be too high.", "These states are calculated without spin–orbit coupling, which would split Sb 5p.", "The remaining notes are on the crystal's structure and ground state.", "The gap in r²SCAN is typically 20 to 30% too narrow, by our tests."], "caution": "Some of these results are doubtful; see the notes after them.", "values": {"filled_shells": {"Al 3p": {"electrons_per_atom": 0.7, "centre_eV": -3.44, "lower_mark_eV": -5.4, "upper_mark_eV": -1.7}, "Sb 5s": {"electrons_per_atom": 0.7, "centre_eV": -7.49, "lower_mark_eV": -7.7, "upper_mark_eV": -6.5}, "Sb 5p": {"electrons_per_atom": 1.1, "centre_eV": -4.26, "lower_mark_eV": -5.1, "upper_mark_eV": -2.5}, "Si 3p": {"electrons_per_atom": 0.9, "centre_eV": -3.84, "lower_mark_eV": -5.1, "upper_mark_eV": -1.7}, "O 2p": {"electrons_per_atom": 5.2, "centre_eV": -2.17, "lower_mark_eV": -5.0, "upper_mark_eV": -0.4}}, "shares_within_0.3_eV_of_the_valence_band_top_percent": {"O 2p": 96, "Ca 3d": 1, "the rest": 2}, "shares_within_0.3_eV_of_the_conduction_band_bottom_percent": {"Sb 5s": 20, "O 2p": 18, "Ca 3d": 7, "Al 3p": 1, "the rest": 55}, "shares_of_the_highest_filled_state_percent": {"O 2p": 97, "Ca 3d": 1, "the rest": 1}, "shares_of_the_lowest_empty_state_percent": {"Sb 5s": 18, "O 2p": 14, "Ca 3d": 6, "the rest": 62}}, "structure": {"cell": {"a": 8.019, "c": 4.92}, "sites": [["Ca", "3e", 0.4254, 0, 0], ["Al", "3f", 0.7441, 0, 0.5], ["Sb", "1a", 0, 0, 0], ["Si", "2d", "1/3", "2/3", 0.4586], ["O", "2d", "1/3", "2/3", 0.7836], ["O", "6g", 0.0928, 0.227, 0.7608], ["O", "6g", 0.1562, 0.6849, 0.323]], "relaxed_in": "r²SCAN", "starting_structure": "a calculated one from the Materials Cloud three-dimensional crystals database, as copied in the data set Massive Atomic Diversity"}, "ground_state": {"method": "r²SCAN", "program": "our DFT code", "energy_above_hull_meV_per_atom": 2, "magnetic_order": "none"}, "notes_on_the_results": {"notes": ["The rest of the states lies in shells that aren't named, such as most elements' outer s, or in no orbital, as between the atoms. At the conduction-band bottom it is so large that the named shells are a poor description. Most metals' empty p shells aren't projected on, so their neighbours' counts and shares take in part of that weight."]}, "run_times": {"this_property": ["Our DFT code, r²SCAN single point with density of states, 2 runs (23 atoms, 80 k-points, 704-point k-mesh for the density of states): 70 to 72 s each on 16 vCPUs.", "Of these, the runs added for the analysis of the shells used 19 vCPU-minutes.", "Of these, the runs added for the analysis of the band edges used 19 vCPU-minutes."]}}